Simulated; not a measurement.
{"formula": "Ca2Cu3GaGe4", "space_group": "P-4m2", "property": "plasma frequency and Fermi velocity", "method": {"name": "r²SCAN", "program": "The DFT code and BoltzTraP2 26.3.1", "known_error": "In our tests on 28 metals, its plasma frequencies missed the measured ones by 13% in the median and were mostly too high, most of all in the magnets Fe and FeSn, at 1.7 and 2.6 times the measured."}, "notes": ["BoltzTraP2 interpolated the bands from 765 irreducible k-points. The sums over the Fermi surface are at 300 K, without spin–orbit coupling. The plasma frequency is Drude's, unscreened. All electrons are taken to have one mean free path λ, which isn't calculated. Correlations that make electrons heavier are left out."], "structure": {"cell": {"a": 4.059, "c": 10.715}, "sites": [["Ca", "2g", 0, 0.5, 0.2541], ["Cu", "1a", 0, 0, 0], ["Cu", "2g", 0, 0.5, 0.6348], ["Ga", "1b", 0.5, 0.5, 0], ["Ge", "1c", 0.5, 0.5, 0.5], ["Ge", "1d", 0, 0, 0.5], ["Ge", "2g", 0, 0.5, 0.8574]], "relaxed_in": "r²SCAN", "starting_structure": "a calculated one from the Alexandria database"}, "values": {"plasma_frequency_eV": 4.74, "rms_fermi_velocity_1e5_m_per_s": 8.19, "resistivity_times_mean_free_path_1e-16_ohm_m2": 18.7, "lowest_plasma_frequency_eV": 2.0, "highest_plasma_frequency_eV": 5.63, "resistivity_times_mean_free_path_along_best_axis_1e-16_ohm_m2": 13.5, "resistivity_times_mean_free_path_along_worst_axis_1e-16_ohm_m2": 83.7}, "ground_state": {"method": "r²SCAN", "program": "dft", "energy_above_hull_meV_per_atom": 21, "magnetic_order": "none"}, "notes_on_the_results": {"notes": ["The plasma frequency is 5.63 eV in the ab plane and 2.00 along c, with a root mean square of 4.74. On their own k-mesh, these sums have 0.23 states per eV and atom at the Fermi level.", "The resistivity times λ is 13.5 × 10⁻¹⁶ Ω m² in the ab plane and 83.7 along c, with a harmonic mean of 18.7."]}, "run_times": {"this_property": ["r²SCAN single point with band energies (10 atoms, 256 k-points, bands at 50 k-points): 25 s on 4 vCPUs (AMD EPYC).", "r²SCAN single point with band energies, 6 runs (10 atoms, 256 k-points): from 13 s (bands at 126 k-points) to 35 s (bands at 320 k-points) on 16 vCPUs (AMD EPYC), summing to 2.5 min.", "BoltzTraP2, band interpolation and Boltzmann transport, 4 runs (10 atoms, 4 bands): from 7 s (50 irreducible k-points) to 12 s (765 irreducible k-points) on 4 vCPUs (AMD EPYC), summing to 36 s.", "Together these used 43 vCPU-minutes."]}}